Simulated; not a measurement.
{"formula": "Pr2SiO4(CN2)", "space_group": "P-1", "property": "relaxed structure and formation energy", "method": {"name": "r²SCAN", "program": "our DFT code", "known_error": "On compounds of trivalent lanthanides with 4f in the core in our tests, it missed measured volumes by 1.5% and five formation enthalpies by 0.1 eV per atom on average. Its competing phases and elements may have used any of our builds. Put on one zero, their energies agreed within 0.13 meV per atom in nine of ten, but about one magnetic run in fifty ended in another state."}, "notes": ["The hull is built from a list of measured and predicted phases of these elements, in the same method. Most of those were relaxed by a learned potential and then loosely by DFT, which in a few left the potential's cell as it was.", "A label such as Pr1 counts that element's sites, in the structure's order.", "Our list of phases has no other structure of this formula, so none was compared.", "Pr is calculated as trivalent, with its 4f electrons held in the core, so their moment and levels are left out. Its PAW file is pslibrary's, regenerated with an added f projector that was set by agreement with VASP.", "Holding 4f in the core leaves false steps in formation energy from one lanthanide to the next. In our tests against measurement, and relative to La₂O₃, the sesquioxides in plain r²SCAN are bound too weakly by 0.4 eV for each Pr, 0.25 for Nd and 0.1 for Sm, and too strongly by up to 0.1 for Tb to Er and 0.2 for Tm. Gd's and Lu's, with 4f in the valence, are 0.15 and 0.2 too weak on that scale. The steps are smaller in alloys. The energy above the hull mostly cancels these steps. A frozen 4f shell overstates the lanthanides' contraction. In our r²SCAN tests against measured cells, insulators' volumes were typically 2% too large with Pr or Nd and 1 to 2% too small with Dy to Tm, against 0.5% too large with Y, La or Lu. Pr's filled 4f level can really lie above the anions' bands, and narrow the gap greatly. Pr₂O₃'s measured optical gap is 3.9 eV (quoted by Boust et al., arXiv:2110.00400), while in our test HSE06 gave 5.3 with Pr's 4f shell frozen.", "The gap in r²SCAN is usually too narrow, unless a real 4f level lies inside it."], "values": {"formation_energy_eV_per_atom": -2.541, "energy_above_hull_meV_per_atom": 0, "band_gap_eV": 4.26, "gap_is_direct": false, "least_direct_gap_eV": 4.29, "density_g_per_cm3": 5.04, "volume_Å3_per_atom": 13.65, "magnetic_order_without_4f_moments": "none", "dimensions_of_bonding": 3, "is_polar": false, "nearest_neighbours_Å": {"C–N": 1.22, "Si–O": 1.6, "Pr–O": 2.33}, "neighbours": {"Pr1": "5 O at 2.47 to 2.64 Å, 4 N (3 at 2.54 to 2.70 and 1 at 3.46 Å) and 2 Si at 3.22 and 3.28 Å [1 more N at 4.12 Å]", "Pr2": "6 O at 2.33 to 2.73 Å and 2 N at 2.52 and 2.59 Å", "Si": "4 O (1 at 1.60, 2 at 1.64 and 1 at 1.65 Å) [SiO₄ tetrahedron, angles 103 to 121°]", "C": "2 N at 1.22 and 1.23 Å (177° apart)", "O1, O2 and O3": "1 Si at 1.64 to 1.65 Å and 3 Pr at 2.44 to 2.73 Å", "O4": "1 Si at 1.60 Å and 2 Pr at 2.33 and 2.58 Å", "N1": "1 C at 1.22 Å and 3 Pr (1 at 2.52, 1 at 2.54 and 1 at 3.46 Å)", "N2": "1 C at 1.23 Å and 3 Pr (1 at 2.59, 1 at 2.69 and 1 at 2.70 Å)"}, "shortest_distances_of_other_pairs_Å": {"Pr–C": 3.11, "Pr–Si": 3.17, "Pr–Pr": 3.93}, "lowest_mixture_of_other_formulas": [{"formula": "Pr2(CN2)3", "space_group": "C2/m", "share_of_atoms": 0.367, "formation_energy_eV_per_atom": -0.87, "structure_is_by_analogy": true}, {"formula": "Pr2Si2O7", "space_group": "P2_1/c", "share_of_atoms": 0.367, "formation_energy_eV_per_atom": -3.423, "structure_is_from": "the Materials Project"}, {"formula": "Pr2SiO5", "space_group": "P2_1/c", "share_of_atoms": 0.267, "formation_energy_eV_per_atom": -3.523, "structure_is_by_analogy": true}], "energy_above_that_mixture_meV_per_atom": -27}, "structure": {"cell": {"a": 6.485, "b": 6.746, "c": 6.784, "alpha": 86.23, "beta": 72.9, "gamma": 74.18}, "sites": [["Pr", "2i", 0.0455, 0.1786, 0.2149], ["Pr", "2i", 0.4362, 0.2637, 0.6696], ["Si", "2i", 0.457, 0.7988, 0.8126], ["C", "2i", 0.0637, 0.6786, 0.3052], ["O", "2i", 0.2252, 0.9836, 0.8852], ["O", "2i", 0.3632, 0.1111, 0.372], ["O", "2i", 0.3866, 0.6333, 0.697], ["O", "2i", 0.4116, 0.2728, 0.0182], ["N", "2i", 0.0217, 0.4334, 0.76], ["N", "2i", 0.1407, 0.7979, 0.3735]], "relaxed_in": "r²SCAN", "before_relaxation": {"source": "a calculated one from the Materials Project", "space_group": "P-1", "cell": {"a": 6.521, "b": 6.736, "c": 6.767, "alpha": 85.14, "beta": 72.92, "gamma": 74.74}, "sites": [["Pr", "2i", 0.041, 0.1965, 0.2022], ["Pr", "2i", 0.443, 0.2555, 0.6679], ["Si", "2i", 0.4617, 0.7866, 0.816], ["C", "2i", 0.0607, 0.6909, 0.2939], ["O", "2i", 0.2329, 0.9711, 0.8956], ["O", "2i", 0.3575, 0.1173, 0.3703], ["O", "2i", 0.3854, 0.6278, 0.6952], ["O", "2i", 0.4016, 0.2943, 0.0171], ["N", "2i", 0.0257, 0.4073, 0.7904], ["N", "2i", 0.1394, 0.7955, 0.3791]]}}, "notes_on_the_results": {"notes": ["DFT reaches this structure both by itself and after a learned potential has taken the relaxation's first steps. No distortion of lower symmetry was looked for, except any that an order of spins or orbitals brings, so the crystal may be unstable against one.", "Through its 5 O and 4 N, Pr1 shares a face with 1 Pr, edges with 6 Pr and 2 Si, and corners with 2 Pr and 1 Si. Through its 6 O and 2 N, Pr2 shares a face with 1 Pr, edges with 5 Pr and 2 Si, and corners with 2 Pr and 2 Si. Through its 4 O, Si shares edges with 4 Pr, and corners with 3 Pr. That count leaves out C.", "The formation energy is relative to double hcp Pr, diamond Si, graphite, O₂ molecules and N₂ molecules.", "No moments survive from a start with parallel spins.", "The band gap is indirect, from the zone-boundary point k = (0.5, 0.5, 0.5) to a point near k = (0.43, 0.3, 0.55). At their nearest, the two edges' k-points lie 0.20 Å⁻¹ apart. The least direct gap lies at a point near k = (0.48, 0.31, 0.57). Here k is in the reciprocal axes of the conventional cell."]}, "run_times": {"relaxation_and_ground_state": ["The learned potential PET-OMat, first guess at the structure, which DFT may not use (20 atoms): 11 s on 4 vCPUs (Intel Xeon).", "Our DFT code, r²SCAN single point, 3 runs (20 atoms): from 6 s (36 k-points, spin-polarised) to 14 s (150 k-points) on 16 vCPUs (AMD EPYC), summing to 27 s.", "Our DFT code, r²SCAN relaxation, 2 runs (20 atoms, 6 steps): 10 s (36 k-points) and 11 s (3×3×3 k-mesh) on 16 vCPUs (AMD EPYC).", "Our DFT code, r²SCAN single point with band energies, 3 runs (20 atoms, 36 k-points): from 8 s (bands at 45 k-points) to 19 s (bands at 155 k-points) on 16 vCPUs (AMD EPYC), summing to 36 s.", "Together these used 23 vCPU-minutes."]}}